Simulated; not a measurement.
{"formula": "Cs2WS4", "space_group": "P2_1/m", "property": "orbital make-up of the electronic states", "method": {"name": "r²SCAN+rVV10, with Löwdin's projections of the states", "program": "our DFT code", "known_error": "In our tests on 61 crystals, our DFT code and VASP agreed within 0.05 eV on a centre and 1 point on a share nine times in ten, but another choice of orbitals often changes a share by 10 to 60% of itself, and typically moves a centre by 0.1 eV, or by 0.3 for an early metal's d and 0.7 for a metal's p."}, "notes": ["Our DFT code projects the states on free atoms' orbitals, made orthogonal by Löwdin's method, and our own script averages over energy, so counts and shares are approximate.", "A shell's centre is the mean energy of the middle 80% of its filled states, over all its element's atoms, and its marks are the means around their 10% and 90% points. Its count includes its share of the bonds, so a formally empty shell has one too.", "Energies are from the valence-band top, and states are counted down to −17 eV. A shell may have gaps between its marks, so its centre is a mean and needn't be a level. Weight in a distant band can pull a mark far out, and the centre too.", "The shares of the highest filled and the lowest empty state are means over any states that are degenerate with them. Those within 0.3 eV can differ, since a flatter band nearby can outweigh that state.", "The rest of the states lies in shells that aren't named, such as most elements' outer s, or in no orbital, as between the atoms. Most metals' empty p shells aren't projected on, so their neighbours' counts and shares take in part of that weight.", "The empty d shell of Cs isn't projected on, so the other atoms' shares take in part of that weight.", "These states are calculated without spin–orbit coupling, which would split Cs 5p and W 5d.", "The remaining notes are on the crystal's structure and ground state.", "The gap in r²SCAN+rVV10 is typically 20 to 30% too narrow, by our tests."], "caution": "The crystal's structure or ground state is in some doubt; see the notes after the results.", "structure": {"cell": {"a": 6.962, "b": 7.16, "c": 10.019, "beta": 111.2}, "sites": [["Cs", "2e", 0.1186, 0.25, 0.3865], ["Cs", "2e", 0.3003, 0.25, 0.9845], ["W", "2e", 0.6607, 0.25, 0.7616], ["S", "2e", 0.8139, 0.25, 0.9972], ["S", "2e", 0.894, 0.25, 0.6616], ["S", "4f", 0.5341, 0.5021, 0.3045]], "relaxed_in": "r²SCAN+rVV10", "starting_structure": "a calculated one from the Alexandria database"}, "values": {"filled_shells": {"Cs 5p": {"electrons_per_atom": 6.0, "centre_eV": -7.19, "lower_mark_eV": -7.4, "upper_mark_eV": -6.9}, "W 5d": {"electrons_per_atom": 4.6, "centre_eV": null, "lower_mark_eV": null, "upper_mark_eV": -2.4}, "S 3p": {"electrons_per_atom": 4.7, "centre_eV": -1.61, "lower_mark_eV": -3.0, "upper_mark_eV": -0.3}}, "shares_within_0.3_eV_of_the_valence_band_top_percent": {"S 3p": 98, "the rest": 2}, "shares_within_0.3_eV_of_the_conduction_band_bottom_percent": {"W 5d": 52, "S 3p": 37, "the rest": 11}, "shares_of_the_highest_filled_state_percent": {"S 3p": 99, "the rest": 1}, "shares_of_the_lowest_empty_state_percent": {"W 5d": 53, "S 3p": 35, "the rest": 12}}, "ground_state": {"method": "r²SCAN+rVV10", "program": "our DFT code", "energy_above_hull_meV_per_atom": 17, "magnetic_order": "none"}, "notes_on_the_results": {"notes": ["Part of W 5d lies far down, among the s bands, which pull its lower mark down to −8.2 eV, and can pull its centre too, which comes out at −2.88 eV, so neither is given as a value.", "The highest energy at which Cs 5p holds most of the states is −6.91 eV, and the next band begins 3.55 eV above that.", "The remaining notes are on the crystal's structure and ground state.", "The crystal's relaxation moved far from the starting structure.", "The crystal lies 17 meV per atom above another structure of this formula, a measured one (COD 2214427) in space group Pnma."]}, "run_times": {"this_property": ["Our DFT code, r²SCAN+rVV10 single point with density of states (14 atoms, 48 k-points, 432-point k-mesh for the density of states): 44 s on 16 vCPUs (Intel Xeon)."]}}